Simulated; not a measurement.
{"subject": "A step of wet etching: the Ge–H bond of GeH(GeH₃)₂–H, attacked in water by HO₂⁻, as an oxidant, with no further water molecules", "context": "The cluster is a free molecule that stands for one site of germanium, with no lattice to hold it. The etchant is met in the SC-1 clean. Clusters and etchants are crossed systematically, so this needn't be a workable etch, and one step's rate isn't a film's etch rate.", "cluster_smiles": "[GeH3][GeH:1]([GeH3])[H:2]", "etchant_smiles": "[O-:3][OH:4]", "numbered_atoms": "1 is the centre, 2 leaves it, and 3 or an atom like it attacks, and parts from 4. Protons on N, O, S and halogens are free to move, so the names are of the starting forms.", "total_charge": -1, "method": {"search": "A learned potential (OrbMol-v2), with a correction for the solvent that we fitted to DFT, searched at random for the complexes, intermediates and saddles, with protons passing directly or by way of the other molecules. It kept only paths on which the named etchant breaks the named bond, though a water may bind the centre too, and which leave the cluster's other bonds whole. So an attack by another of the molecules, on another bond or on a capping group may be faster. Most of that search ran on a quicker network that we taught to copy the potential, which then refined the lowest. All structures are closed shells, so no path by way of radicals, or of the solid's own electrons and holes, was searched.", "structures_and_vibrations": "B3LYP-D4 in PySCF, in a C-PCM continuum of water with SMD's radii (but at least 2 Å for metals), then converged the lowest candidates, followed each saddle downhill to both its ends by relaxations in short steps, and gave the vibrations, by differences of its forces. Its basis is def2-SVP on H to F, and def2-TZVP on heavier atoms without the main groups' f functions, with diffuse functions on N, chalcogens and halogens. Every structure, vibration and energy here is from DFT or beyond. ", "energies": "Final energies are single points by PySCF, in the def2-TZVPD basis with density fitting, in SMD's continuum of water at 25 °C, with SMD18's radii for Br and I and at least 2 Å for each metal. Elements past Kr have def2's scalar-relativistic core potentials, and there is no other relativity, no spin–orbit coupling and no counterpoise correction. The second continuum is C-PCM, with 1.2 times the van der Waals radii (1.32 Å for H, and at least 2.4 Å for metals) and no surface tensions. The values in a vacuum are on the same structures. There most ions with two or more negative charges don't bind their last electrons, which only the basis holds in. CCSD(T) is a composite estimate of its basis limit in a vacuum, with ωB97M-V's solvation energy added: Hartree–Fock in quadruple zeta, MP2's correlation extrapolated from triple and quadruple zeta (both by PySCF), and Psi4's DLPNO-CCSD(T) less its local MP2 in triple zeta, with its normal cut-offs, but for a tight one on pairs and looser ones on triples. The bases are jun-cc-pV(n+d)Z for H, B to F and Al to Cl, cc-pwCVnZ for the d block, and aug-cc-pwCVnZ less its highest diffuse shell for the heavier p block, with core potentials from Cu on. The d block's outer cores and the heavier p block's d shells are correlated, and other cores are frozen. On 14 small reactions of ours, the local approximation was 0.014 eV (0.6% of their mean size) from canonical CCSD(T) on average, and at most 0.04 eV (3%), and bound every complex a little too weakly. ωB97M-V was repeated in def2-QZVPPD, as a check of the basis. Psi4 repeated ωB97M-V as a second code, with PCMSolver's IEF-PCM on the same spheres, in the median of five tilings. It began from PySCF's orbitals in a small basis, and took from PySCF SMD's surface tensions and any core potentials' integrals.", "charges_and_bond_orders": "Charges, Wiberg's bond orders (both in intrinsic atomic orbitals) and frontier levels are ωB97M-V's in SMD. Atoms are numbered by their lines in that point's own structure, and angles are in degrees.", "free_energies": "A free energy adds to each method's energy the zero-point and thermal terms of a rigid rotor and harmonic oscillator, with Grimme's free-rotor entropy for soft modes, at 1 mol/L. Each state is the lowest arrangement that was found for it, with no symmetry number or entropy of conformers, so values are for one bond. Changes of conformer and of hydrogen bonds, the moves of protons away from an intermediate's centre or within the reactants' and products' complexes, and a metal's uptake of water are all taken to be fast.", "barriers_and_rates": "The barrier is the largest rise in free energy along the path, from the separate reactants, their complex, or any intermediate that is reached before that rise's top. B3LYP-D4, with estimated thermal terms, judges which minima off the path are so reached. But where such a minimum seemed deep enough to raise the barrier, and its way in lay within about 30 kJ/mol of that top, ωB97M-V at 25 °C settles it for all methods. Every method's barrier is along the path that is lowest by ωB97M-V, which needn't be its own lowest. Rates are Eyring's, with no tunnelling or recrossing. The continuum is that of pure water at 25 °C at every temperature, which is a rough stand-in for a hot or concentrated bath, and its own entropy is counted in the energy. Bringing molecules together costs a gas's entropy here, so a barrier from the separate reactants probably grows too fast with temperature, by roughly 15 kJ/mol in 100 K, and these rates give no reliable activation energy."}, "known_errors": "These calculations missed their check against measurements, in every method. On 31 measured rates of molecules in water, ωB97M-V's barriers are 13 kJ/mol (17%) off on average, which is over a hundredfold in rate. It orders 49 of 53 clearly different pairs of molecules' rates rightly, but its differences are about as far off as the measured ones are large. Against 19 etch rates of Si, Ge and their compounds, each taken as one site's barrier, it's 27 kJ/mol (30%) off, and orders only 16 of 21 clear pairs rightly, so it doesn't predict selectivities. Its 22 activation energies are 30 kJ/mol (51%) too low on average. No molecule tested an oxidation, fluoride's attack on Si, or any bond of Si or Ge but Si–O, and nothing tested HfO₂, ZrO₂, a low-k film or any III–V compound but AlN. For bonds of Ge, ωB97M-V rightly makes SiGe slower than Si in TMAH, but with a barrier 40 kJ/mol (46%) too high. That of Ge in H₂O₂ is 57 (83%) too high, which wrongly makes it slower than Si there, though it really etches far faster. The continuum alone hydrates a small ion too weakly, so with few waters the separate reactants lie too high, by tens of kJ/mol where there are none, and the levels above them are too low. The barrier can still be much higher, with so little water to carry a proton or hydrate the group that leaves. In our oxidations by peroxides, ωB97M-V is on average 14 kJ/mol (about 12% of the barrier) above CCSD(T) at 100 highest saddles whose O–O is over 1.7 Å, by up to 49, but on average level with it at 292 shorter ones. So a barrier with a long O–O is probably too high, and its choice between two mechanisms with unlike O–O lengths is unreliable. The products' complex is the lowest oxidised form that was found, which may lie further steps beyond the last saddle. In our own tests, three new searches in place of the one, with an earlier and less thorough way of following them up, moved 102 barriers by 4 kJ/mol (6%) on average, 13 of them by over 10, and by at most 26. Converging and vibrating the structures again in a triple-zeta basis on every atom moved 21 smaller cases' barriers by 1.2 kJ/mol (1.4%) on average, and by at most 4. The forces leave out the grid's response. Adding it, on a finer grid, moved 34 structures' free energies by 0.3 kJ/mol on average (0.4% of a typical barrier), and by at most 3.", "separate_reactants": {"about": "The zero of every level is the cluster alone at 1 mol/L, and the etchant together with its waters at 1 mol/L, each in the continuum.", "cluster": {"centre": "Ge2", "centre's_charge": 0.15, "centre's_neighbours": [{"atoms": "Ge2–H7", "group": "H, which leaves", "length_ang": 1.546, "bond_order": 0.97, "charge": -0.08}, {"atoms": "Ge2–Ge1", "group": "GeH₃", "length_ang": 2.437, "bond_order": 0.99, "charge": 0.28, "angle_from_the_leaving_atom": 110}, {"atoms": "Ge2–Ge3", "group": "GeH₃", "length_ang": 2.437, "bond_order": 0.99, "charge": 0.28, "angle_from_the_leaving_atom": 110}, {"atoms": "Ge2–H8", "group": "H", "length_ang": 1.546, "bond_order": 0.97, "charge": -0.08, "angle_from_the_leaving_atom": 107}], "highest_filled_eV": -9.348, "lowest_empty_eV": 1.337}, "etchant_with_its_waters": {"molecules": "HO₂⁻", "highest_filled_eV": -8.118}}, "mechanism": "oxidation in one step", "lowest_path_found": [{"point": "the reactants' complex", "molecules": "Ge₃H₈ + HO₂⁻", "free_energy_at_25_C_kJ_per_mol": {"ωB97M-V": 23.8, "PBE0-D3(BJ)": 25.2, "r²SCAN-D4": 23.0, "LC-ωPBE-D3(BJ)": 25.3, "ωB97M-V in C-PCM": 29.0}, "energy_without_thermal_terms_by_ωB97M-V_kJ_per_mol": -13.7, "centre": "Ge2", "centre's_charge": 0.14, "centre's_neighbours": [{"atoms": "Ge2–H4", "group": "H, which leaves", "length_ang": 1.546, "bond_order": 0.97, "charge": -0.08}, {"atoms": "Ge2–Ge1", "group": "GeH₃", "length_ang": 2.435, "bond_order": 1.0, "charge": 0.27, "angle_from_the_leaving_atom": 109}, {"atoms": "Ge2–Ge3", "group": "GeH₃", "length_ang": 2.436, "bond_order": 1.0, "charge": 0.27, "angle_from_the_leaving_atom": 109}, {"atoms": "Ge2–H10", "group": "H", "length_ang": 1.543, "bond_order": 0.97, "charge": -0.08, "angle_from_the_leaving_atom": 107}]}, {"point": "saddle 1", "what": "Between the two ends of its descents, Ge2–O5 forms, H4–O5 forms, Ge2–H4 breaks and O5–O6 breaks.", "unstable_mode_per_cm": "769i", "that_mode_mostly_changes": ["H4–O5", "Ge2–H4"], "free_energy_at_25_C_kJ_per_mol": {"ωB97M-V": 113.7, "PBE0-D3(BJ)": 84.7, "r²SCAN-D4": 52.4, "LC-ωPBE-D3(BJ)": 135.2, "ωB97M-V in C-PCM": 105.1}, "energy_without_thermal_terms_by_ωB97M-V_kJ_per_mol": 90.3, "centre": "Ge2", "centre's_charge": 0.11, "centre's_neighbours": [{"atoms": "Ge2–H4", "group": "H, which leaves", "length_ang": 1.68, "bond_order": 0.6, "charge": 0.11}, {"atoms": "Ge2–Ge1", "group": "GeH₃", "length_ang": 2.434, "bond_order": 0.99, "charge": 0.27, "angle_from_the_leaving_atom": 112}, {"atoms": "Ge2–Ge3", "group": "GeH₃", "length_ang": 2.44, "bond_order": 0.98, "charge": 0.26, "angle_from_the_leaving_atom": 108}, {"atoms": "Ge2–O5", "group": "O(O)", "length_ang": 2.764, "bond_order": 0.21, "charge": -0.73, "hydrogen_bonds_accepted": 0, "angle_from_the_leaving_atom": 17}, {"atoms": "Ge2–H10", "group": "H", "length_ang": 1.553, "bond_order": 0.95, "charge": -0.09, "angle_from_the_leaving_atom": 107}], "other_changing_bonds": [{"atoms": "H4–O5", "length_ang": 1.261, "bond_order": 0.35}, {"atoms": "O5–O6", "length_ang": 1.778, "bond_order": 0.65}], "other_imaginary_modes_counted_as_real_per_cm": ["10i"]}, {"point": "the products' complex", "molecules": "Ge₃H₇O⁻ + H₂O", "free_energy_at_25_C_kJ_per_mol": {"ωB97M-V": -338.5, "PBE0-D3(BJ)": -342.9, "r²SCAN-D4": -349.6, "LC-ωPBE-D3(BJ)": -338.9, "ωB97M-V in C-PCM": -351.5}, "energy_without_thermal_terms_by_ωB97M-V_kJ_per_mol": -384.4, "centre": "Ge2", "centre's_charge": 0.61, "centre's_neighbours": [{"atoms": "Ge2–H4", "group": "H(O), which leaves", "length_ang": 3.733, "bond_order": 0, "charge": 0.39}, {"atoms": "Ge2–Ge1", "group": "GeH₃", "length_ang": 2.457, "bond_order": 0.92, "charge": 0.18}, {"atoms": "Ge2–Ge3", "group": "GeH₃", "length_ang": 2.456, "bond_order": 0.92, "charge": 0.19}, {"atoms": "Ge2–O5", "group": "O", "length_ang": 1.765, "bond_order": 0.95, "charge": -1.12, "hydrogen_bonds_accepted": 1}, {"atoms": "Ge2–H10", "group": "H", "length_ang": 1.564, "bond_order": 0.89, "charge": -0.14}]}], "barrier": {"at_25_C_kJ_per_mol": {"ωB97M-V": 113.7, "PBE0-D3(BJ)": 84.7, "r²SCAN-D4": 52.4, "LC-ωPBE-D3(BJ)": 135.2, "ωB97M-V in C-PCM": 105.1}, "range_over_the_methods_kJ_per_mol": 82.8, "that_range_as_percent_of_ωB97M-V's_barrier": 73, "by_ωB97M-V_it_runs": "from the separate reactants to saddle 1", "its_parts_by_ωB97M-V_kJ_per_mol": {"energy_in_a_vacuum": -3.3, "the_continuum": 93.6, "zero_point_energy": -9.2, "thermal_enthalpy": 4.2, "minus_T_times_entropy": 28.4}, "the_same_rise_by_the_structures'_B3LYP-D4_kJ_per_mol": 79.5, "the_same_rise_in_repeats_kJ_per_mol": {"ωB97M-V/def2-QZVPPD": 114.4, "ωB97M-V by Psi4": 113.5}}, "rates": [{"celsius": 25, "barrier_by_ωB97M-V_kJ_per_mol": 113.7, "log10_of_the_rate_per_second_with_1_mol_per_L_of_etchant": {"ωB97M-V": -7.1, "PBE0-D3(BJ)": -2.0, "r²SCAN-D4": 3.6, "LC-ωPBE-D3(BJ)": -10.9, "ωB97M-V in C-PCM": -5.6}, "log10_of_the_dilute_rate_constant_from_the_separate_reactants_by_ωB97M-V_L_per_mol_s": -7.1}, {"celsius": 80, "barrier_by_ωB97M-V_kJ_per_mol": 119.6, "log10_of_the_rate_per_second_with_1_mol_per_L_of_etchant": {"ωB97M-V": -4.8, "PBE0-D3(BJ)": -0.5, "r²SCAN-D4": 4.2, "LC-ωPBE-D3(BJ)": -8.0, "ωB97M-V in C-PCM": -3.6}}], "net_reaction": {"about": "That bond's reaction with the neutral reagent, between separate molecules in the continuum with no explicit water, each at 1 mol/L but for water, which is pure. The path's own products may differ from these, as by taking up water. Against eight measured equilibria, ωB97M-V's net reactions are 28 kJ/mol (109%) too favourable for the four in which HF replaces a borate's OH, and 6 (47%) off on average for the rest.", "smiles": "OO + [GeH3][GeH2][GeH3] >> O + [OH][GeH]([GeH3])[GeH3]", "free_energy_at_25_C_kJ_per_mol": {"ωB97M-V": -351.1, "PBE0-D3(BJ)": -346.7, "r²SCAN-D4": -348.1, "LC-ωPBE-D3(BJ)": -351.4, "CCSD(T)": -360.8, "ωB97M-V in C-PCM": -342.4}, "energy_without_thermal_terms_by_ωB97M-V_kJ_per_mol": -367.5}, "starts_in_the_search": 10932, "doubts": ["Some of these results are doubtful; see the notes after them."], "series": ["Ge–H, with H or GeH₃ on the centre, in which what changes is the number of GeH₃ groups on the centre", "MH–H with two M′H₃ groups, in which what changes is the elements M and M′", "GeH(GeH₃)₂–H with each etchant"], "structures_ang": {"the separate cluster": ["Ge 0.078 -1.775 1.013", "Ge -0.942 0.286 0.205", "Ge 0.616 1.564 -1.163", "H 1.325 -1.458 1.865", "H -0.905 -2.591 1.881", "H 0.518 -2.656 -0.175", "H -2.202 -0.053 -0.624", "H -1.400 1.145 1.406", "H -0.028 2.865 -1.689", "H 1.074 0.728 -2.376", "H 1.867 1.945 -0.344"], "the reactants' complex": ["Ge 1.087 0.727 -1.813", "Ge 0.130 1.251 0.365", "Ge -1.904 -0.040 0.721", "H -0.204 2.760 0.426", "O 0.961 -2.257 2.231", "O 1.388 -2.262 0.810", "H 2.462 1.403 -2.008", "H 1.272 -0.796 -1.972", "H 0.151 1.215 -2.940", "H 1.155 0.960 1.481", "H -3.017 0.458 -0.227", "H -2.419 0.078 2.171", "H -1.656 -1.533 0.415", "H 0.593 -1.965 0.338"], "saddle 1": ["Ge 0.078 -1.702 1.482", "Ge -0.267 0.557 0.643", "Ge 1.864 1.586 0.050", "H -1.259 0.585 -0.712", "O -1.843 -0.213 -1.493", "O -2.823 -0.738 -2.882", "H 0.962 -1.715 2.751", "H -1.265 -2.378 1.836", "H 0.778 -2.565 0.411", "H -0.959 1.408 1.743", "H 1.671 3.025 -0.478", "H 2.562 0.764 -1.055", "H 2.818 1.651 1.264", "H -2.317 -0.263 -3.559"], "the products' complex": ["Ge -0.280 0.854 1.607", "Ge -0.166 -0.974 -0.031", "Ge 2.151 -1.168 -0.822", "H -2.680 1.760 -0.406", "O -1.287 -0.705 -1.368", "O -2.424 1.606 -1.327", "H -1.736 1.156 2.041", "H 0.518 0.531 2.894", "H 0.300 2.171 1.039", "H -0.515 -2.298 0.724", "H 3.140 -1.464 0.332", "H 2.323 -2.296 -1.868", "H 2.624 0.143 -1.495", "H -1.968 0.684 -1.321"]}, "notes_on_the_results": {"doubts": ["The structures' own method gives a barrier 34 kJ/mol lower, so ωB97M-V's own saddle may lie elsewhere."]}, "run_times": ["search by a learned potential (OrbMol-v2) plus a model of solvation, 3 runs (11 to 14 atoms): 18 to 806 s each on 16 vCPUs (AMD EPYC, Intel Xeon).", "convergence of saddles, with the descents to their ends, by B3LYP-D4 in C-PCM water, in PySCF (14 atoms): 1,388 s on 4 vCPUs (Intel Xeon).", "relaxation of the lowest candidates by B3LYP-D4 in C-PCM water, in PySCF, 7 runs (3 to 14 atoms): 15 to 491 s each on 4 vCPUs (AMD EPYC).", "vibrations by B3LYP-D4 in C-PCM water, in PySCF, 4 runs (12 to 14 atoms): 154 to 214 s each on 16 vCPUs (AMD EPYC, Intel Xeon).", "vibrations by B3LYP-D4 in C-PCM water, in PySCF, 4 runs (3 to 11 atoms): 7 to 227 s each on 4 vCPUs (AMD EPYC).", "search by a learned potential (OrbMol-v2) plus a model of solvation, 3 runs (3 to 4 atoms): 10 to 60 s each on 4 vCPUs (AMD EPYC).", "def2-TZVPD single points in PySCF, in four functionals in SMD water, and in ωB97M-V also in C-PCM and a vacuum, 8 runs (3 to 14 atoms): 17 to 286 s each on 4 vCPUs (AMD EPYC, Intel Xeon).", "ωB97M-V/def2-QZVPPD single point in SMD water, in PySCF, 3 runs (14 atoms): 114 to 144 s each on 8 vCPUs (AMD EPYC, Intel Xeon).", "ωB97M-V/def2-QZVPPD single point in SMD water, in PySCF, 2 runs (3 to 11 atoms): 8 to 71 s each on 4 vCPUs (Intel Xeon)."]}